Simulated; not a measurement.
{"formula": "Gd3ONS2", "space_group": "C2/m", "property": "refractive index and optical absorption", "method": {"name": "r²SCAN by independent particles, moved to HSE06's gap, without excitons, local fields, phonons or spin–orbit coupling", "program": "dft", "known_error": "We have no test on magnets, and in our tests on 54 other crystals with direct gaps over 1.2 eV, it missed the refractive index measured below the gap by 3% on average."}, "notes": ["In a magnet one shift for all transitions is crude, and those within an ion's own shell, which colour many such crystals, are missing. r²SCAN misplaces the f levels of Gd, so the transitions from or to them are unreliable.", "The onsets share the error of HSE06's gap. In our tests on 150 semiconductors to which it gave 1 to 4 eV, HSE06 missed the measured gap by 0.3 eV on average, and was up to about 1 eV too narrow in ionic ones.", "The remaining notes are on the crystal's structure and ground state.", "The gap in r²SCAN is typically 20 to 30% too narrow, by our tests.", "r²SCAN can choose the wrong magnetic order, or give one to a crystal that really has none."], "caution": "The crystal's structure or ground state is in some doubt; see the notes after the results.", "structure": {"cell": {"a": 15.258, "b": 3.878, "c": 9.627, "beta": 99.11}, "sites": [["Gd", "4i", 0.0504, 0, 0.2655], ["Gd", "4i", 0.1982, 0, 0.6714], ["Gd", "4i", 0.3878, 0, 0.0533], ["O", "4i", 0.4619, 0, 0.8599], ["N", "4i", 0.097, 0, 0.8068], ["S", "4i", 0.2138, 0, 0.1527], ["S", "4i", 0.3662, 0, 0.5278]], "relaxed_in": "r²SCAN", "starting_structure": "a calculated one, made by putting other elements into a structure from the Materials Project or the Crystallography Open Database and relaxing it with the learned potential PET-OMat"}, "values": {"refractive_index_at_long_wavelengths": 2.37, "electronic_permittivity": 5.59, "refractive_index_at_589_nm": 2.48, "refractive_index_at_589_nm_by_polarisation": {"at 22° from c": 2.46, "at 31° from a": 2.47, "along b": 2.5}, "birefringence_at_long_wavelengths": 0.032, "birefringence_at_589_nm": 0.037, "abbe_number": 16, "onset_of_direct_absorption_at_1_per_μm_eV": 3.45, "onset_above_band_gap_eV": 0.42, "onset_of_direct_absorption_at_10_per_μm_eV": 3.79, "direct_absorption_at_589_nm_per_μm": 0, "efficiency_of_an_ideal_solar_cell_0.5_μm_thick_by_direct_absorption_percent": 1.9}, "ground_state": {"method": "r²SCAN", "program": "dft", "energy_above_hull_meV_per_atom": 5, "magnetic_order": "antiferromagnetic", "kind_of_order_is_decided_in_this_method": false}, "notes_on_the_results": {"notes": ["Every transition is moved up by 0.71 eV, which makes the least direct gap 3.10 eV, as in HSE06. The band gap in HSE06 is 3.03 eV, and without phonons nothing is absorbed between the two.", "The transition across r²SCAN's least direct gap is weak: its Kane energy 2|p|²/m is 0.06 eV, as a mean over polarisations. The first transition at that point whose mean Kane energy is 1 eV or more lies 0.79 eV higher.", "Direct absorption that is under 1 per μm, but can still matter in a thick piece, begins at the least direct gap of 3.10 eV.", "Some polarisation reaches 1 per μm at 3.25 eV, and at 3.65 eV all of them do, a spread of 0.40 eV. The first polarisation lies at 48° from a and the last at 22° from a, 69° apart. In between, the strongest absorption falls back to 1.1 per μm, at 3.32 eV.", "Up to 10 eV, the mean ε₂, smoothed by 0.1 eV, has a peak of 7.1 at 8.0 eV.", "Sunlight (AM1.5G) offers 1.7 mA/cm² above the band gap of 3.03 eV, of which a film 500 nm thick on a mirror, with no reflection at its front, absorbs 0.7 by direct transitions. With only the radiative loss of a perfect absorber with that gap, a film's efficiency would be 1.9%.", "The remaining notes are on the crystal's structure and ground state.", "The magnetic order is undecided, since the lowest states are too close to rank with confidence."]}, "run_times": {"this_property": ["HSE06 single point with band energies (28 atoms, 20 k-points, bands at 6 k-points, spin-polarised): 2.5 min on 32 vCPUs (Intel Xeon).", "r²SCAN single point with independent-particle optics (28 atoms, 80 k-points, 40-point k-mesh for the optics, 406 bands, k·p interpolation between the k-points, spin-polarised): 5.5 min on 16 vCPUs (Intel Xeon).", "r²SCAN single point with independent-particle optics (28 atoms, 80 k-points, 1 k-point for the optics, 189 empty bands, spin-polarised): 76 s on 16 vCPUs (AMD EPYC).", "Together these used 3.2 vCPU-hours."]}}